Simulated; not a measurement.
{"formula": "C", "space_group": "Fd-3m", "property": "the elastic constants, and the bulk, shear and Young's moduli", "method": {"name": "small strains, starting from the crystal as relaxed in rVV10", "program": "VASP 6.6.1", "run_in": "rVV10", "as_run": ["VASP strained the relaxed crystal, in rVV10."], "in_general": "The cell is strained slightly along each independent direction, its atoms are relaxed, and the elastic constants are read from the stresses, in the ground state's own method and magnetic order. The moduli are Hill's means for a dense polycrystal at 0 K. They say how a perfect crystal gives at first, and nothing of when it yields or breaks. Our DFT code, VASP or ABINIT gives the forces and stresses, and our own scripts fit the constants to them. Outside our DFT code they also relax the atoms, and they correct VASP's stress for its cutoff."}, "notes": ["VASP strained the relaxed crystal, in rVV10."], "structure": {"origin_choice": 2, "cell": {"a": 3.581}, "sites": [["C", "8a", 0.125, 0.125, 0.125]], "relaxed_in": "rVV10", "starting_structure": "a measured one from the Crystallography Open Database"}, "values": {"bulk_modulus_in_GPa": 426, "shear_modulus_in_GPa": 515, "Young's_modulus_in_GPa": 1101}, "notes_on_the_results": {"notes": ["Elastic constants in GPa (atoms relaxed under strains of about 1%): C₁₁ = 1047, C₁₂ = 115, C₄₄ = 551.", "A polycrystal, by Hill's mean: bulk modulus 426 GPa, shear modulus 515 GPa, Young's modulus 1101 GPa, Poisson's ratio 0.07."]}, "run_times": {"this_calculation": ["The learned potential PET-OMat, finite-difference Hessian to precondition DFT's relaxation, 2 runs (2 atoms): 9 to 10 s each on 4 vCPUs (AMD EPYC).", "VASP, rVV10 relaxation in a fixed cell for the elastic constants, 2 runs (2 atoms, 12×12×12 k-mesh, 2 steps): 17 to 22 s each on 16 vCPUs (AMD EPYC).", "Together these used 12 vCPU-minutes."]}}